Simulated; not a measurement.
{"formula": "SrRh2O4", "space_group": "Pmmn", "property": "relaxed structure and formation energy", "method": {"name": "r²SCAN", "program": "dft", "known_error": "On oxides and halides in our tests, it missed measured formation enthalpies by 0.07 eV per atom and volumes by 1% on average. Its competing phases and elements may have used one too. Put on one zero, their energies agreed within 0.13 meV per atom in nine of ten, but about one magnetic run in fifty ended in another state."}, "notes": ["A learned potential took the relaxation's first steps, and DFT finished it. No distortion of lower symmetry was looked for, except any that an order of spins or orbitals brings, so the crystal may be unstable against one.", "The hull is built from a list of measured and predicted phases of these elements, in the same method. Most of those were relaxed by a learned potential and then loosely by DFT, which in a few left the potential's cell as it was.", "In our tests the cohesive energies of 22 transition metals missed by 0.4 eV per atom on average, and a compound carries its elements' errors in proportion.", "A label such as Sr1 counts that element's sites, in the structure's order.", "The formation energy is relative to fcc Sr (ferromagnetic in r²SCAN, unlike the real metal; the moments lower that metal by about 8 meV per Sr atom), fcc Rh and O₂ molecules.", "The relaxed crystal is itself among the listed phases, one from the Materials Project.", "In our tests on compounds of Rh, Ir, Pd, Pt or Au with oxygen or a halogen, the gap in r²SCAN was typically 30 to 50% narrower than HSE06's, which may itself be too wide."], "values": {"formation_energy_eV_per_atom": -1.597, "energy_above_hull_meV_per_atom": 5, "cohesive_energy_eV_per_atom": 5.03, "band_gap_eV": 1.71, "gap_is_direct": false, "least_direct_gap_eV": 1.74, "density_g_per_cm3": 6.33, "volume_Å3_per_atom": 13.38, "magnetic_order": "none", "dimensions_of_bonding": 3, "is_polar": false, "nearest_neighbours_Å": {"Rh–O": 2.04, "Sr–O": 2.43}, "neighbours": {"Sr1 and Sr2": "6 O at 2.43 to 2.58 Å [SrO₆ trigonal prism]", "Rh1 and Rh2": "6 O at 2.04 to 2.09 Å [RhO₆ octahedron, angles 82 to 99°]", "O1 and O2": "3 Rh at 2.04 to 2.06 Å and 1 Sr at 2.43 Å", "O3": "3 Rh (1 at 2.07, 1 at 2.08 and 1 at 2.09 Å) and 2 Sr at 2.57 and 2.58 Å"}, "shortest_distances_of_other_pairs_Å": {"Sr–Rh": 2.9, "Rh–Rh": 3.08, "Sr–Sr": 3.74}, "lowest_mixture_of_other_formulas": [{"formula": "Sr6Rh5O15", "space_group": "R32", "share_of_atoms": 0.505, "formation_energy_eV_per_atom": -1.992, "structure_is_from": "the Materials Project"}, {"formula": "Sr3Rh16O32", "space_group": "P-1", "share_of_atoms": 0.446, "formation_energy_eV_per_atom": -1.254, "structure_is_from": "the Materials Project"}, {"formula": "Rh", "share_of_atoms": 0.049}], "energy_above_that_mixture_meV_per_atom": -31}, "structure": {"origin_choice": 2, "cell": {"a": 6.176, "b": 11.326, "c": 5.357}, "sites": [["Sr", "2a", 0.25, 0.25, 0.1433], ["Sr", "2b", 0.25, 0.75, 0.463], ["Rh", "4c", 0, 0, 0], ["Rh", "4e", 0.25, 0.0055, 0.502], ["O", "4e", 0.25, 0.0923, 0.8355], ["O", "4e", 0.25, 0.5861, 0.1706], ["O", "8g", 0.0039, 0.5939, 0.6658]], "relaxed_in": "r²SCAN", "before_relaxation": {"source": "a calculated one from the Materials Project", "space_group": "Pmmn", "origin_choice": 2, "cell": {"a": 6.185, "b": 11.339, "c": 5.366}, "sites": [["Sr", "2a", 0.25, 0.25, 0.1436], ["Sr", "2b", 0.25, 0.75, 0.4638], ["Rh", "4c", 0, 0, 0], ["Rh", "4e", 0.25, 0.0058, 0.5021], ["O", "4e", 0.25, 0.0924, 0.8356], ["O", "4e", 0.25, 0.5859, 0.1708], ["O", "8g", 0.0043, 0.5939, 0.666]]}}, "notes_on_the_results": {"notes": ["Through its 6 O, Sr1 shares edges with 2 Sr and 6 Rh, and corners with 6 Rh. Through its 6 O, Sr2 shares faces with 2 Rh, edges with 2 Sr, and corners with 12 Rh. Through its 6 O, Rh1 shares edges with 2 Sr and 6 Rh, and corners with 4 Sr. Through its 6 O, Rh2 shares a face with 1 Sr, edges with 1 Sr and 6 Rh, and corners with 5 Sr.", "The crystal lies 5 meV per atom above another structure of this formula, one built by analogy with a form of CaRh₂O₄, in space group Pnma. That structure has a formation energy of −1.602 eV per atom and 11.5 Å³ per atom, and is listed with 28 atoms in its primitive cell. On its own mesh of k-points, that structure's gap is 1.0 eV in r²SCAN (a full calculation, which looks between those k-points, may find it up to 1 eV narrower, or closed).", "No moments survive from a start with parallel spins.", "The band gap is indirect, from a point near k = (0.36, 0.03, 0.05) to the zone-boundary point k = (0, 0, 0.5). The least direct gap lies at the zone-boundary point k = (0, 0, 0.5). Here k is in the reciprocal axes of the conventional cell."]}, "run_times": {"relaxation_and_ground_state": ["The learned potential PET-MAD, first guess at the structure, which DFT may not use (28 atoms): 15 s on 4 vCPUs (AMD EPYC).", "r²SCAN single point (28 atoms, 24 k-points, spin-polarised): 48 s on 4 vCPUs (AMD EPYC).", "r²SCAN single point (28 atoms, 108 k-points): 14 s on 16 vCPUs (AMD EPYC).", "r²SCAN relaxation (28 atoms, 24 k-points, 5 steps): 12 s on 16 vCPUs (AMD EPYC).", "r²SCAN single point with band energies, 2 runs (28 atoms, 24 k-points): 12 s (bands at 19 k-points) and 20 s (bands at 55 k-points) on 16 vCPUs (AMD EPYC).", "r²SCAN single point with band energies (28 atoms, 24 k-points, bands at 15 k-points): 37 s on 4 vCPUs (AMD EPYC).", "Together these used 22 vCPU-minutes."]}}